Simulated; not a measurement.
{"step": "Ru(cyclo[CH2CHCHCHCHCH])(CO)3* → Ru(CO)3* + cyclo[CH2CHCHCHCHCH]*", "face": "RuAl(110)", "about": "Part of a network of reactions for the thermal atomic layer deposition of RuAl on itself. The slab was cut from the crystal at rev-vdW-DF2's lattice (a = 2.993 Å), and is 6.3 Å thick, with its lowest 50% of atoms held and Al and Ru outermost. In rev-vdW-DF2 its surface energy is 42% above that of the lowest face that was tried, (100), at chemical potentials midway between those of the film's equilibria with its two neighbouring solids. In rev-vdW-DF2's tests of this slab with Cl, CO and an adatom, a finer k-mesh than the energies' moved an energy of adsorption by up to 0.007 eV (0.4%), a wider cell (where the site was the same) by 0.01 eV (0.6%), and more held layers by 0.05 eV (2.7%), where the percentages are of those energies' mean size. The clean slab has no moment in rev-vdW-DF2, but r²SCAN+rVV10 has a magnetic state that is 1 meV an atom lower, which isn't used.", "method": "Plane-wave PAW DFT in our DFT code. rev-vdW-DF2 made the structures and vibrations, from starts that learned potentials proposed, and r²SCAN+rVV10, optB88-vdW and RPBE are single points on those structures. optB88-vdW is close kin to rev-vdW-DF2, so their agreement shows little, and RPBE has no dispersion, so it binds large fragments too weakly. A star marks what is adsorbed. Each fragment is alone in its cell on a clean face, where a film that grows is crowded and rough. Energies are electronic, with no zero-point energy unless they say so. The slab is Al56Ru56, with its lowest 56 atoms held, in a cell of 1.77 nm² by 25 Å, with a dipole correction. Its k-mesh is 2×2 shifted for structures and 3×3 shifted for energies, which are extrapolated from a Gaussian smearing of 0.2 eV. Each energy had a search for lower electronic states. rev-vdW-DF2's also tested for a magnet, and the other methods have spin only where it found one. Wavenumbers are with the slab held still, so by the reduced mass the stretch of a bond to one of its atoms is too low, by up to about half where that atom is much the lighter. Reactants and products are each at their lowest found, and apart, from runs that aren't among those timed here. Atoms count as bonded within 1.22 times the sum of their covalent radii plus 0.1 Å, and hollows of different stacking aren't told apart.", "search": "The learned potential PET-MAD began 32 scans, and refined the lowest, which it also tried at 24 other places. Another learned potential climbed from 32 copies of the lowest tops. DFT tried 3 of the lowest paths, and a lower one may exist. Moves between sites and conformers are taken to be faster than the step. One calculator jumped between all these structures, which is the likely cause of any warning on its trajectory's energy.", "known_errors": ["Against 15 barriers of small molecules on Ru, Rh, Ir and NiAl, derived from measurements (three are those of functionals that match molecular beams, one of them RPBE), the mean absolute error was 0.41 eV (46% of the mean size) in rev-vdW-DF2, 0.50 (55%) in r²SCAN+rVV10, 0.35 (39%) in optB88-vdW and 0.16 (18%) in RPBE. On average rev-vdW-DF2 put the 7 from the gas 0.56 eV (77%) too low, the 5 splittings on the surface 0.29 eV (31%) too low and the 3 recombinations 0.28 eV (22%) too high. In rev-vdW-DF2, 29 differences between them of over 0.2 eV (0.87 on average) were 58% off, and 86% had the right sign. So rev-vdW-DF2 missed our pass mark (0.2 eV and 25%, with differences under 50% off and 85% right in sign). RPBE met it. Trends between faces are barely tested. No measured case had a halogen, a precursor or a large ligand, or was on Mo or a silicide.", "In all 26 whole reactions that were checked against tabulated enthalpies (of metal halides, carbonyls and RuO₄), all four methods put the way from the gaseous precursor to the film too far uphill, by a mean 1.6 to 1.9 eV a molecule (47% to 57% of the mean size). Their spread doesn't show this error, and how it's shared among the steps is unknown.", "A random 162 steps were searched again on PET-MAD alone, about three times as hard and from another seed. In rev-vdW-DF2 its top was over 0.1 eV lower (about 14% of a typical barrier) in 24, and that much higher in 11. Only 10 of the lower ones were converged saddles that lead to the products, and those were at most 0.5 eV lower.", "As a test of the program alone, VASP made r²SCAN+rVV10 single points on the same structures for 1099 steps of smaller fragments without spin. Its barriers differed from our DFT code's by a mean 0.004 eV (0.6% of their mean size), and by at most 0.03."], "outcome": "The top is a saddle that was converged on DFT's forces, with a negative curvature along its mode. DFT relaxations from its two sides gave the structures before and after it. Those could stop at 0.05 eV/Å, so either may be a shelf and no true minimum. The Ru–C distance is already 2.80 Å in the minimum before this saddle, which is past what counts as a bond. ", "reaction_energy_eV": {"rev-vdW-DF2": -0.59, "r²SCAN+rVV10": -0.66, "optB88-vdW": -0.54, "RPBE": -0.8, "range": "0.26 eV, 40% of their mean size (0.12 eV without RPBE)", "signs": "agree"}, "in_rev-vdW-DF2": {"apart": {"Ru(cyclo[CH2CHCHCHCHCH])(CO)3*": "Ru to 2 Al and 2 Ru; C to 1 Ru; C to 1 Al and 1 Ru (×2); C to 1 Al and 2 Ru (×2); O to 1 Ru (×2); C to 2 Ru", "Ru(CO)3*": "Ru to 2 Al and 2 Ru; C to 1 Al and 2 Ru (×3); O to 1 Ru", "cyclo[CH2CHCHCHCHCH]*": "C to 1 Al and 1 Ru; C to 1 Ru (×4)"}, "along_the_path": {"before": {"eV_against_the_top_on_the_structures_mesh": -0.64, "parting_Ru1–C6_Å": 2.8, "bonded": "Ru to 1 Al and 2 Ru; C to 1 Al and 1 Ru; C to 1 Ru (×7)"}, "top": {"eV_against_the_top_on_the_structures_mesh": 0.0, "parting_Ru1–C6_Å": 3.15, "bonded": "Ru to 1 Al and 2 Ru; C to 1 Al and 1 Ru; C to 1 Ru (×6)"}, "after": {"eV_against_the_top_on_the_structures_mesh": -0.17, "parting_Ru1–C6_Å": 3.53, "bonded": "Ru to 1 Al and 2 Ru; C to 1 Al and 1 Ru; C to 1 Ru (×6)"}}, "at_the_top": {"bonds_to_the_slab_Å": {"Ru1–Al(s)": [2.64], "Ru1–Ru(s)": [2.65, 2.69], "C2–Ru(s)": [2.38], "C2–Al(s)": [2.39], "C4–Ru(s)": [2.14], "C6–Ru(s)": [2.33], "C11–Ru(s)": [2.21], "C13–Ru(s)": [2.26], "C15–Ru(s)": [1.84], "C19–Ru(s)": [1.96]}, "own_bonds_Å": {"C2–C4": 1.43, "C4–C6": 1.42, "C6–C8": 1.52, "C8–C11": 1.51, "C2–C13": 1.48, "C11–C13": 1.43, "Ru1–O16": 2.28, "C15–O16": 1.21, "Ru1–C17": 1.83, "C17–O18": 1.17, "Ru1–C19": 2.07, "C19–O20": 1.19}, "bader_charge_e": -1.55, "bader_charges_e": {"Ru1": 0.3, "C2": -0.27, "C4": -0.08, "C6": -0.17, "C8": 0.04, "C11": -0.11, "C13": -0.15, "C15": 0.57, "O16": -1.15, "C17": 0.86, "O18": -1.11, "C19": 0.67, "O20": -1.11}, "work_function_eV": {"clean": 4.91, "with_it": 4.83}, "d_band_centre_of_the_bonded_atoms_when_clean_eV": -0.83, "largest_move_of_a_slab_atom_Å": 0.32, "wavenumbers_cm-1": "111i 46 69 78 92 104 123 138 147 155 204 217 238 272 278 299 352 397 405 413 420 441 447 474 475 525 527 542 577 766 803 814 826 861 892 910 938 965 1011 1073 1098 1122 1149 1256 1288 1330 1370 1394 1409 1440 1640 1743 1904 2847 2866 2888 2975 3034 3048 3083", "structure_Å": "Ru1 0.00 0.00 2.13; C2 -0.47 5.37 2.07; H3 -1.28 6.08 2.27; C4 -0.73 4.00 2.39; H5 -1.70 3.69 2.80; C6 0.39 3.13 2.29; H7 0.18 2.11 2.67; C8 1.75 3.63 2.73; H9 2.56 2.94 2.41; H10 1.77 3.58 3.84; C11 2.03 5.05 2.29; H12 2.92 5.50 2.73; C13 0.91 5.92 2.11; H14 0.99 6.96 2.42; C15 -2.52 1.28 1.78; O16 -2.02 0.82 2.78; C17 -0.19 -1.70 2.78; O18 -0.21 -2.77 3.25; C19 2.06 0.23 2.12; O20 2.70 0.37 3.11; Al(s) -0.63 1.20 -0.13; Ru(s) 1.83 0.20 0.17; Ru(s) -0.61 -1.44 0.00; Al(s) -0.59 6.36 -0.10; Ru(s) -0.55 3.81 0.26; Ru(s) 1.92 5.49 0.13; Ru(s) -3.09 1.95 0.16"}}, "notes": ["Whatever has over nine atoms other than H is in a wider cell than the rest. Each energy is taken against its own cell's clean slab.", "In RPBE the top lies below the reactants or the products, so the barrier is only the rise to the higher of those."], "doubts": ["Some of these results are doubtful; see the notes after them."], "notes_on_the_results": {"doubts": ["Ru(cyclo[CH2CHCHCHCHCH])(CO)3* has a ligand that touches its Ru only by another atom than the usual C, which is 2.56 Å away."]}, "run_times": ["a search for a fragment's poses with the learned potential PET-MAD (132 atoms): 1,904 s on 16 vCPUs (AMD EPYC).", "a search for a step's saddles with the learned potential PET-MAD (132 atoms): 2,313 s on 16 vCPUs (Intel Xeon).", "rev-vdW-DF2 search for a saddle and its ends in our DFT code, with the learned potential PET-MAD choosing the steps, 5 runs (132 atoms): 987 to 5,195 s each on 16 vCPUs (AMD EPYC, Intel Xeon).", "rev-vdW-DF2 relaxation of a slab in our DFT code (112 atoms): 59 s on 16 vCPUs (Intel Xeon).", "rev-vdW-DF2 single point on a slab in our DFT code, with a search for lower electronic states, 3 runs (112 to 132 atoms): 43 to 1,091 s each on 16 vCPUs (AMD EPYC, Intel Xeon).", "r²SCAN+rVV10 single point on a slab in our DFT code, with a search for lower electronic states, 2 runs (112 to 132 atoms): 177 to 1,141 s each on 16 vCPUs (AMD EPYC, Intel Xeon).", "optB88-vdW single point on a slab in our DFT code, with a search for lower electronic states, 2 runs (112 to 132 atoms): 114 to 302 s each on 16 vCPUs (AMD EPYC, Intel Xeon).", "RPBE single point on a slab in our DFT code, with a search for lower electronic states, 2 runs (112 to 132 atoms): 63 to 69 s each on 16 vCPUs (AMD EPYC).", "searches for saddles and their ends with a learned potential, and not DFT (132 atoms): 43 s on one shared H100.", "rev-vdW-DF2 force constants of an adsorbate by finite differences in our DFT code, 4 runs (132 atoms): 712 to 2,341 s each on 16 vCPUs (AMD EPYC, Intel Xeon)."]}